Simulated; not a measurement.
{"formula": "MgTi4Ni5", "space_group": "P4/mmm", "property": "orbital make-up of the electronic states", "method": {"name": "r²SCAN, with Löwdin's projections of the states", "program": "our DFT code", "known_error": "In our tests on 61 crystals, our DFT code and VASP agreed within 0.05 eV on a centre and 1 point on a share nine times in ten, but another choice of orbitals often changes a share by 10 to 60% of itself, and typically moves a centre by 0.1 eV, or by 0.3 for an early metal's d and 0.7 for a metal's p."}, "notes": ["Our DFT code projects the states on free atoms' orbitals, made orthogonal by Löwdin's method, and our own script averages over energy, so counts and shares are approximate.", "A shell's centre is the mean energy of the middle 80% of its filled states, over all its element's atoms, and its marks are the means around their 10% and 90% points. Its count includes its share of the bonds, so a formally empty shell has one too.", "Energies are from the Fermi level, and states are counted down to −12 eV, or −17 for Ti 3d. A shell may have gaps between its marks, so its centre is a mean and needn't be a level. Weight in a distant band can pull a mark far out, and the centre too.", "Densities of states are of both spins, and are converged to about 5%, except beside narrow peaks and in dips. Those at the Fermi level are averaged over about 0.1 eV, so beside a steep edge they take in its tail.", "The rest of the states lies in shells that aren't named, such as most elements' outer s, or in no orbital, as between the atoms. Most metals' empty p shells aren't projected on, so their neighbours' counts and shares take in part of that weight."], "structure": {"cell": {"a": 2.991, "c": 15.191}, "sites": [["Mg", "1a", 0, 0, 0], ["Ti", "2g", 0, 0, 0.2028], ["Ti", "2g", 0, 0, 0.4017], ["Ni", "1d", 0.5, 0.5, 0.5], ["Ni", "2h", 0.5, 0.5, 0.1183], ["Ni", "2h", 0.5, 0.5, 0.3024]], "relaxed_in": "r²SCAN", "starting_structure": "a calculated one from the Alexandria database"}, "values": {"filled_shells": {"Ti 3d": {"electrons_per_atom": 2.9, "centre_eV": -2.41, "lower_mark_eV": -4.2, "upper_mark_eV": -0.3}, "Ni 3d": {"electrons_per_atom": 8.8, "centre_eV": -2.45, "lower_mark_eV": -3.6, "upper_mark_eV": -1.2}}, "states_at_the_fermi_level_per_eV_per_atom": 1.05, "mean_states_per_eV_per_atom_in_ranges_from_the_fermi_level": {"−1.5 to 0 eV": 0.69, "−0.3 to 0 eV": 0.96, "0 to 0.3 eV": 1.17, "0 to 1.5 eV": 1.11}, "shares_at_the_fermi_level_percent": {"Ti 3d": 52, "Ni 3d": 30, "the rest": 17}, "states_at_the_fermi_level_per_eV_per_atom_of_its_element": {"Ti 3d": 1.38, "Ni 3d": 0.64}}, "ground_state": {"method": "r²SCAN", "program": "our DFT code", "energy_above_hull_meV_per_atom": 56, "magnetic_order": "none"}, "notes_on_the_results": {"notes": ["Within 1.5 eV of the Fermi level the density of states, per eV and atom and averaged over about 0.1 eV, is highest (1.48) at +0.35 eV. Within 1.5 eV of the Fermi level it is lowest (0.37) at −1.15 eV."]}, "run_times": {"this_property": ["Our DFT code, r²SCAN single point with density of states (10 atoms, 432 k-points, 2,420-point k-mesh for the density of states): 20 s on 16 vCPUs (AMD EPYC)."]}}